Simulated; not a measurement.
{"formula": "Y2Ti2O5S2", "space_group": "I4/mmm", "property": "Seebeck coefficient against doping and temperature", "of": {"carriers": "holes"}, "method": {"name": "Boltzmann equation at a constant relaxation time, on r²SCAN's bands with spin–orbit coupling", "program": "The DFT code and BoltzTraP2 26.3.1", "known_error": "In our only tests with gaps over 1 eV in r²SCAN, on three oxides and TiCoSb, whose gaps reach 2.2 eV, it fell short of all 14 measured coefficients, typically by a third. Our checks add no k-points between the lines that a note describes, so a value can occasionally be off by several times what they show, above all where many bands cross near an edge, as in a supercell."}, "notes": ["Each mass is that of one parabolic band with as many holes and the same conductivity or Seebeck coefficient. Those are of the holes alone, and count the undoped crystal's own among them.", "While one sign of carrier conducts, the coefficient depends on how the relaxation time changes with energy, and not on its length. The second set of values has scattering in proportion to the density of states, which in doped crystals missed measurements by more, nearly always falling short, and sometimes had the wrong sign.", "Doping only moves the Fermi level in the static crystal's bands, which is crude at 10²¹ per cm³. Phonon drag and polarons are left out, and whether the crystal can be so doped or so heated isn't calculated.", "The remaining notes are on the crystal's structure and ground state.", "The gap in r²SCAN is typically 20 to 30% too narrow, by our tests."], "caution": "Some of these results are doubtful; see the notes after them.", "values": {"net_doping_per_cm3": [1e+18, 1e+19, 1e+20, 1e+21], "seebeck_coefficient_microvolt_per_K": {"300 K": [514, 317, 141, 56], "600 K": [633, 436, 249, 126], "900 K": [558, 518, 328, 170]}, "seebeck_coefficient_with_scattering_by_density_of_states_microvolt_per_K": {"300 K": [473, 275, 83, -17], "600 K": [555, 357, 164, 47], "900 K": [463, 426, 236, 102]}, "seebeck_coefficient_by_axis_microvolt_per_K": {"a": {"300 K": [513, 316, 139, 52], "600 K": [629, 432, 245, 126], "900 K": [551, 516, 326, 171]}, "c": {"300 K": [952, 748, 487, 95], "600 K": [790, 590, 379, 123], "900 K": [761, 568, 366, 142]}}, "conductivity_over_relaxation_time_1e18_per_ohm_m_s": {"300 K": [0.033, 0.32, 2.9, 14], "600 K": [0.022, 0.22, 2.1, 14], "900 K": [0.021, 0.18, 1.7, 14]}, "conductivity_over_relaxation_time_by_axis_1e18_per_ohm_m_s": {"a": {"300 K": [0.049, 0.48, 4.3, 19], "600 K": [0.033, 0.33, 3.0, 20], "900 K": [0.03, 0.25, 2.4, 20]}, "c": {"300 K": [0.00023, 0.0024, 0.05, 3.5], "600 K": [0.0015, 0.016, 0.18, 2.6], "900 K": [0.0021, 0.019, 0.2, 2.1]}}, "undoped_seebeck_coefficient_microvolt_per_K": {"600 K": -143, "900 K": -155}, "undoped_seebeck_coefficient_with_scattering_by_density_of_states_microvolt_per_K": {"600 K": -47, "900 K": -217}, "undoped_seebeck_coefficient_by_axis_microvolt_per_K": {"a": {"600 K": -157, "900 K": -170}, "c": {"600 K": 1258, "900 K": 873}}, "undoped_conductivity_over_relaxation_time_1e18_per_ohm_m_s": {"600 K": 0.00022, "900 K": 0.013}, "undoped_conductivity_over_relaxation_time_by_axis_1e18_per_ohm_m_s": {"a": {"600 K": 0.00032, "900 K": 0.019}, "c": {"600 K": 6.4e-06, "900 K": 0.00053}}, "undoped_carriers_of_each_sign_per_cm3": {"600 K": 4200000000000000.0, "900 K": 2.8e+17}, "fermi_level_below_the_valence_band_top_eV": {"300 K": [-0.1, -0.04, 0.04, 0.17], "600 K": [-0.26, -0.14, -0.02, 0.15], "900 K": [-0.45, -0.28, -0.09, 0.13]}, "conductivity_mass_in_electron_masses": {"300 K": [0.86, 0.87, 0.98, 2.1], "600 K": [1.3, 1.3, 1.4, 2.0], "900 K": [1.6, 1.6, 1.7, 2.0]}, "seebeck_mass_in_electron_masses": {"300 K": [1.2, 1.2, 1.2, 1.9], "600 K": [1.5, 1.5, 1.6, 2.4], "900 K": [1.9, 1.9, 2.0, 2.4]}, "highest_power_factor_over_relaxation_time_1e10_W_per_m_K2_s": {"300 K": 5.7, "600 K": 22, "900 K": 40}, "doping_at_that_power_factor_per_cm3": {"300 K": 1e+20, "600 K": 1e+21, "900 K": 1e+21}, "seebeck_coefficient_at_that_power_factor_microvolt_per_K": {"300 K": 134, "600 K": 126, "900 K": 170}, "gap_of_these_bands_eV": 1.1}, "structure": {"cell": {"a": 3.77, "c": 22.965}, "sites": [["Y", "4e", 0, 0, 0.3339], ["Ti", "4e", 0, 0, 0.0783], ["O", "2a", 0, 0, 0], ["O", "8g", 0, 0.5, 0.0991], ["S", "4e", 0, 0, 0.2047]], "relaxed_in": "r²SCAN", "starting_structure": "a calculated one from the Materials Project"}, "ground_state": {"method": "r²SCAN", "program": "dft", "energy_above_hull_meV_per_atom": 0, "magnetic_order": "none"}, "notes_on_the_results": {"notes": ["The undoped crystal's own electrons and holes change the coefficient by 10 μV/K or more up to 10¹⁸ per cm³ at 900 K, and the second set's often at heavier doping and lower temperature too. Those values hang on the gap, and on giving electrons and holes the same relaxation time. r²SCAN usually makes a gap too narrow. HSE06 gives these bands a gap of 1.91 eV.", "The bands have a gap of 1.10 eV, against a gap of 1.14 eV without spin–orbit coupling.", "Within 0.3 eV of their top, the valence bands have maxima at Γ (one valley), at Γ (one valley, 0.07 eV lower) and at a point near k = (0.06, 0, 0) (one valley, 0.26 eV lower). Here k is in the reciprocal axes of the conventional cell. Valleys with a barrier of under 15 meV between them count as one. Where two bands cross, the interpolation can make the crossing look like a valley.", "The sums count the calculated bands' states within 1.2 eV of the band edges, with BoltzTraP2's limit on the Fermi function's argument (fd._FD_XMAX) set to 60. For the second set, our script finds the mean squared velocity at each energy in bins of 0.005 meV, on up to eight randomly shifted k-meshes.", "BoltzTraP2 interpolated the bands from 312 k-points that symmetry leaves distinct, and misses further points near the edges by about 1 meV. The crystal's lattice planes lie up to 11.5 Å apart, so each k-point near a band edge was put on a line of 16 across the zone, at right angles to those planes. As a check, the sums were repeated with lines of half as many, and with a Fourier series that is smoother from one line to the next, each time with other random shifts. That changes the given tables of Seebeck coefficients and conductivities by 4% or less, with a coefficient's size taken as at least 86 μV/K and at most 500.", "The undoped values hang on the gap, and the coefficient above all on the assumption that electrons and holes have the same relaxation time. At 600 K they hold only for a perfect crystal, since a real one's defects can outnumber so few carriers. At 300 K so few carriers cross the gap that they aren't given.", "The values without an axis are for grains of all orientations side by side. It can conduct under 5% as well along c as it does at best, so the coefficient there is of little use, and a few carriers of the other sign can set it.", "The highest power factor is sought among the dopings of 10¹⁷ to 10²¹ per cm³ that give the coefficient the carriers' own sign, and leave the Fermi level within 0.5 eV of the gap. At 600 and 900 K it is still rising at one of those limits."]}, "run_times": {"this_property": ["r²SCAN+SOC single point with band energies, 3 runs (11 atoms, 72 k-points): from 9 s (bands at 24 k-points) to 15 s (bands at 48 k-points) on 16 vCPUs (AMD EPYC), summing to 34 s.", "r²SCAN+SOC single point with band energies (11 atoms, 72 k-points, bands at 235 k-points): 25 s on 16 vCPUs (Intel Xeon).", "BoltzTraP2, band interpolation and Boltzmann transport, 3 runs (11 atoms, 7 bands): from 14 s (173 irreducible k-points) to 18 s (312 irreducible k-points) on 4 vCPUs (AMD EPYC), summing to 46 s.", "BoltzTraP2, band interpolation and search for valleys (11 atoms, 7 bands, 83 irreducible k-points): 3 s on 4 vCPUs (Intel Xeon).", "Together these used 19 vCPU-minutes."]}}